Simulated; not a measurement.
{"formula": "TaVMo3", "space_group": "Cmcm", "property": "plasma frequency and Fermi velocity", "method": {"name": "r²SCAN", "program": "The DFT code and BoltzTraP2 26.3.1", "known_error": "In our tests on 28 metals, its plasma frequencies missed the measured ones by 13% in the median and were mostly too high, most of all in the magnets Fe and FeSn, at 1.7 and 2.6 times the measured."}, "notes": ["BoltzTraP2 interpolated the bands from 1625 irreducible k-points. The sums over the Fermi surface are at 300 K, without spin–orbit coupling. The plasma frequency is Drude's, unscreened. All electrons are taken to have one mean free path λ, which isn't calculated. Correlations that make electrons heavier are left out."], "values": {"plasma_frequency_eV": 6.68, "rms_fermi_velocity_1e5_m_per_s": 7.1, "resistivity_times_mean_free_path_1e-16_ohm_m2": 8.41, "lowest_plasma_frequency_eV": 6.0, "highest_plasma_frequency_eV": 7.27, "resistivity_times_mean_free_path_along_best_axis_1e-16_ohm_m2": 7.26, "resistivity_times_mean_free_path_along_worst_axis_1e-16_ohm_m2": 10.4}, "structure": {"cell": {"a": 4.431, "b": 15.701, "c": 4.466}, "sites": [["Ta", "4c", 0, 0.0532, 0.25], ["V", "4c", 0, 0.2487, 0.25], ["Mo", "4c", 0, 0.4466, 0.25], ["Mo", "4c", 0, 0.6542, 0.25], ["Mo", "4c", 0, 0.8474, 0.25]], "relaxed_in": "r²SCAN", "starting_structure": "a calculated one from the Alexandria database"}, "ground_state": {"method": "r²SCAN", "program": "dft", "energy_above_hull_meV_per_atom": 50, "magnetic_order": "none"}, "notes_on_the_results": {"notes": ["The plasma frequency is 7.27 eV along c, 6.70 along a and 6.00 along b, with a root mean square of 6.68. On their own k-mesh, these sums have 0.53 states per eV and atom at the Fermi level.", "The resistivity times λ is 7.26 × 10⁻¹⁶ Ω m² along c, 8.16 along a and 10.4 along b, with a harmonic mean of 8.41."]}, "run_times": {"this_property": ["r²SCAN single point with band energies, 8 runs (10 atoms, 280 k-points): from 8 s (bands at 112 k-points) to 22 s (bands at 812 k-points) on 16 vCPUs (AMD EPYC), summing to 2.3 min.", "BoltzTraP2, band interpolation and Boltzmann transport, 4 runs (10 atoms, 10 bands): from 9 s (112 irreducible k-points) to 23 s (1,625 irreducible k-points) on 4 vCPUs (AMD EPYC), summing to 53 s.", "Together these used 41 vCPU-minutes."]}}